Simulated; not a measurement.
{"formula": "CuSbOS", "space_group": "P4/nmm", "property": "elastic stiffness", "method": {"name": "r²SCAN, from the stresses under small strains with the atoms relaxed, at 0 K", "program": "dft", "known_error": "In our tests of r²SCAN on semiconductors and insulators without moments, the bulk modulus was typically 6% from the measured one (167 crystals), and the shear modulus 4%, mostly too high (57)."}, "notes": ["The values leave out spin–orbit coupling.", "The remaining notes are on the crystal's structure and ground state.", "r²SCAN puts Cu's and Ag's filled d levels too high, so such a compound's gap is typically 0.6 to 1.1 eV too narrow, and can close."], "caution": "Some of these results are doubtful; see the notes after them.", "structure": {"origin_choice": 2, "cell": {"a": 3.757, "c": 8.593}, "sites": [["Cu", "2a", 0.75, 0.25, 0], ["Sb", "2c", 0.25, 0.25, 0.3569], ["O", "2b", 0.75, 0.25, 0.5], ["S", "2c", 0.25, 0.25, 0.8286]], "relaxed_in": "r²SCAN", "starting_structure": "a calculated one from the Open Quantum Materials Database"}, "values": {"bulk_modulus_GPa": null, "shear_modulus_GPa": null, "young_modulus_GPa": null, "poisson_ratio": null, "elastically_stable": null, "elastic_constants_GPa": null, "density_g_per_cm3": 6.39}, "ground_state": {"method": "r²SCAN", "program": "dft", "energy_above_hull_meV_per_atom": 116, "magnetic_order": "none"}, "notes_on_the_results": {"notes": ["A strain of about 1% moves atoms by up to 0.18 Å, too far for the stresses to be taken as linear in it, so there are no reliable elastic constants. The crystal is very soft along that motion, or unstable. Atoms of the site Sb move furthest, one of them roughly along a, under the strain ε₂ = +1%, ε₅ = −1.5% (x along a and y in the plane of a and b).", "A linear fit to the stresses all the same gives, in GPa, C₁₁ = 166, C₁₂ = 57.0, C₁₃ = 64.6, C₃₃ = 124, C₄₄ = −67.9, C₆₆ = 65.7 (atoms relaxed under strains of about 1%, x along a and y in the plane of a and b). By those the crystal would be mechanically unstable, but such a fit can't show that it is. These numbers may be far off, and don't count as results."]}, "run_times": {"this_property": ["r²SCAN relaxation in a fixed cell for the elastic constants, 4 runs (8 atoms, 432 k-points): from 13 s (3 steps) to 40 s (7 steps) on 16 vCPUs, summing to 81 s."]}}